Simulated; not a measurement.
{"series": "on several surfaces: first ZrCp(NMe₂)₃ binds at X–H and loses NMe₂ as HNMe₂; and in this step N₂H₄ replaces the grafted group's NMe₂ with NHNH₂, releasing HNMe₂", "what_changes": "the surface", "about": "These values are gathered from the members' own records, and the series may have further members that aren't given here. A pair of members is compared in the methods that have both. The methods disagree on it if two put it in opposite orders, each by more than any stated margin, and it's otherwise too close to tell if one is within that margin. Signs are counted likewise. A percentage is null where the mean size is within the margin. Agreement between methods doesn't show that they're right.", "quantities": [{"quantity": "the barrier from the lowest earlier minimum on the surface to the saddle, in eV", "methods_and_checks": [{"for": ["α-cristobalite SiO₂(101) with 4.9 single silanols per nm²"], "about": "Plane-wave PAW DFT on slabs in VASP 6.6.1, with no zero-point terms. A learned potential proposed the structures, r²SCAN+rVV10 converged them, and any other method is a single point on those. This sort of step missed our check against measurements. Against 4 measured apparent activation energies, of silanes with silica's OH and of water with Al–CH₃, with zero-point terms added, r²SCAN+rVV10 was off by 0.27 eV on average (31% of their mean size), and too low in 2. On the same structures the error was 0.26 eV (30%) in HSE06-D3(BJ), 0.28 eV (33%) in rev-vdW-DF2, 0.48 eV (56%) in RPBE. Of 5 differences over 0.3 eV between those cases, r²SCAN+rVV10 had the right sign in 3, and was off by 0.45 eV (55%) on average. One reference was measured in supercritical CO₂, and one is our slope through two measured rates. No barrier of a metal precursor, or on a nitride, was checked. As a rough test of energies, one molecule's ligand exchanges in r²SCAN+rVV10 released this share of a whole cycle's measured heat, which includes the film's condensation: 72% for Al₂O₃. These checks, and any counts of repeated searches, are from calculations in our DFT code, another code. On our DFT code's structures for 81 cases, VASP's barriers and energies differed from that code's by a mean 0.016 eV in r²SCAN+rVV10 (1.4% of their mean size), by 0.009 eV or less in HSE06-D3(BJ) and RPBE (under 1%), and by 0.031 eV in rev-vdW-DF2 (3%). In the 38 quickest of 64 cases that were repeated whole, r²SCAN+rVV10's values differed by a median 0.013 eV (1%). But three of those searches ended with another path or site, and had values up to fourfold, or 1.5 eV, apart. RPBE has no dispersion term, so can put a state that dispersion binds, as it does a large adsorbed molecule, far too high. The methods' agreement is therefore also counted without it."}, {"for": ["β-Si₃N₄(0001) with 6.0 NH₂ and 6.0 NH per nm²"], "about": "Plane-wave PAW DFT on slabs in VASP 6.6.1, with no zero-point terms. A learned potential proposed the structures, r²SCAN+rVV10 converged them, and any other method is a single point on those. This sort of step missed our check against measurements. Against 4 measured apparent activation energies, of silanes with silica's OH and of water with Al–CH₃, with zero-point terms added, r²SCAN+rVV10 was off by 0.27 eV on average (31% of their mean size), and too low in 2. On the same structures the error was 0.26 eV (30%) in HSE06-D3(BJ), 0.28 eV (33%) in rev-vdW-DF2, 0.48 eV (56%) in RPBE. Of 5 differences over 0.3 eV between those cases, r²SCAN+rVV10 had the right sign in 3, and was off by 0.45 eV (55%) on average. One reference was measured in supercritical CO₂, and one is our slope through two measured rates. No barrier of a metal precursor, or on a nitride, was checked. As a rough test of energies, one molecule's ligand exchanges in r²SCAN+rVV10 released this share of a whole cycle's measured heat, which includes the film's condensation: 72% for Al₂O₃. These checks, and any counts of repeated searches, are from calculations in our DFT code, another code. On our DFT code's structures for 81 cases, VASP's barriers and energies differed from that code's by a mean 0.016 eV in r²SCAN+rVV10 (1.4% of their mean size), by 0.009 eV or less in HSE06-D3(BJ) and RPBE (under 1%), and by 0.031 eV in rev-vdW-DF2 (3%). In the 38 quickest of 64 cases that were repeated whole, r²SCAN+rVV10's values differed by a median 0.013 eV (1%). But three of those searches ended with another path or site, and had values up to fourfold, or 1.5 eV, apart. RPBE has no dispersion term, so can put a state that dispersion binds, as it does a large adsorbed molecule, far too high. The methods' agreement is therefore also counted without it. A value “on a cluster” is a hybrid's on the slab, corrected to the named method on a cluster that is cut from it, and so isn't independent of that hybrid's."}], "members": [{"member": "α-cristobalite SiO₂(101) with 4.9 single silanols per nm²", "note": "Its own record lists a doubt.", "r²SCAN+rVV10": 1.2, "HSE06-D3(BJ)": 1.21, "rev-vdW-DF2": 1.24, "RPBE": 1.27}, {"member": "β-Si₃N₄(0001) with 6.0 NH₂ and 6.0 NH per nm²", "r²SCAN+rVV10": 0.82, "HSE06-D3(BJ)": 0.93, "rev-vdW-DF2": 0.81, "RPBE": 1.04, "ωB97M-V on a cluster": 0.94}], "agreement": {"margin": 0.03, "all methods but RPBE and ωB97M-V on a cluster": {"on_each_member's_sign": {"agree": 2, "disagree": 0}, "on_each_pair's_order": {"agree": 1, "disagree": 0}}, "all methods": {"on_each_member's_sign": {"agree": 2, "disagree": 0}, "on_each_pair's_order": {"agree": 1, "disagree": 0}}, "HSE06-D3(BJ) against r²SCAN+rVV10": {"on_each_member's_sign": {"agree": 2, "disagree": 0}, "on_each_pair's_order": {"agree": 1, "disagree": 0}, "mean_difference": 0.06, "mean_absolute_difference_as_percent_of_the_mean_size": 5.9, "mean_absolute_difference_in_changes_between_members_as_percent_of_their_mean_size": 26.3}, "rev-vdW-DF2 against r²SCAN+rVV10": {"on_each_member's_sign": {"agree": 2, "disagree": 0}, "on_each_pair's_order": {"agree": 1, "disagree": 0}, "mean_difference": 0.015, "mean_absolute_difference_as_percent_of_the_mean_size": 2.5, "mean_absolute_difference_in_changes_between_members_as_percent_of_their_mean_size": 13.2}, "RPBE against r²SCAN+rVV10": {"on_each_member's_sign": {"agree": 2, "disagree": 0}, "on_each_pair's_order": {"agree": 1, "disagree": 0}, "mean_difference": 0.145, "mean_absolute_difference_as_percent_of_the_mean_size": 14.4, "mean_absolute_difference_in_changes_between_members_as_percent_of_their_mean_size": 39.5}}}, {"quantity": "the largest rise on the whole way from the reactants to the products, any desorption included, in eV", "methods_and_checks": [{"for": ["α-cristobalite SiO₂(101) with 4.9 single silanols per nm²"], "about": "Plane-wave PAW DFT on slabs in VASP 6.6.1, with no zero-point terms. A learned potential proposed the structures, r²SCAN+rVV10 converged them, and any other method is a single point on those. This sort of step missed our check against measurements. Against 4 measured apparent activation energies, of silanes with silica's OH and of water with Al–CH₃, with zero-point terms added, r²SCAN+rVV10 was off by 0.27 eV on average (31% of their mean size), and too low in 2. On the same structures the error was 0.26 eV (30%) in HSE06-D3(BJ), 0.28 eV (33%) in rev-vdW-DF2, 0.48 eV (56%) in RPBE. Of 5 differences over 0.3 eV between those cases, r²SCAN+rVV10 had the right sign in 3, and was off by 0.45 eV (55%) on average. One reference was measured in supercritical CO₂, and one is our slope through two measured rates. No barrier of a metal precursor, or on a nitride, was checked. As a rough test of energies, one molecule's ligand exchanges in r²SCAN+rVV10 released this share of a whole cycle's measured heat, which includes the film's condensation: 72% for Al₂O₃. These checks, and any counts of repeated searches, are from calculations in our DFT code, another code. On our DFT code's structures for 81 cases, VASP's barriers and energies differed from that code's by a mean 0.016 eV in r²SCAN+rVV10 (1.4% of their mean size), by 0.009 eV or less in HSE06-D3(BJ) and RPBE (under 1%), and by 0.031 eV in rev-vdW-DF2 (3%). In the 38 quickest of 64 cases that were repeated whole, r²SCAN+rVV10's values differed by a median 0.013 eV (1%). But three of those searches ended with another path or site, and had values up to fourfold, or 1.5 eV, apart. RPBE has no dispersion term, so can put a state that dispersion binds, as it does a large adsorbed molecule, far too high. The methods' agreement is therefore also counted without it."}, {"for": ["β-Si₃N₄(0001) with 6.0 NH₂ and 6.0 NH per nm²"], "about": "Plane-wave PAW DFT on slabs in VASP 6.6.1, with no zero-point terms. A learned potential proposed the structures, r²SCAN+rVV10 converged them, and any other method is a single point on those. This sort of step missed our check against measurements. Against 4 measured apparent activation energies, of silanes with silica's OH and of water with Al–CH₃, with zero-point terms added, r²SCAN+rVV10 was off by 0.27 eV on average (31% of their mean size), and too low in 2. On the same structures the error was 0.26 eV (30%) in HSE06-D3(BJ), 0.28 eV (33%) in rev-vdW-DF2, 0.48 eV (56%) in RPBE. Of 5 differences over 0.3 eV between those cases, r²SCAN+rVV10 had the right sign in 3, and was off by 0.45 eV (55%) on average. One reference was measured in supercritical CO₂, and one is our slope through two measured rates. No barrier of a metal precursor, or on a nitride, was checked. As a rough test of energies, one molecule's ligand exchanges in r²SCAN+rVV10 released this share of a whole cycle's measured heat, which includes the film's condensation: 72% for Al₂O₃. These checks, and any counts of repeated searches, are from calculations in our DFT code, another code. On our DFT code's structures for 81 cases, VASP's barriers and energies differed from that code's by a mean 0.016 eV in r²SCAN+rVV10 (1.4% of their mean size), by 0.009 eV or less in HSE06-D3(BJ) and RPBE (under 1%), and by 0.031 eV in rev-vdW-DF2 (3%). In the 38 quickest of 64 cases that were repeated whole, r²SCAN+rVV10's values differed by a median 0.013 eV (1%). But three of those searches ended with another path or site, and had values up to fourfold, or 1.5 eV, apart. RPBE has no dispersion term, so can put a state that dispersion binds, as it does a large adsorbed molecule, far too high. The methods' agreement is therefore also counted without it. A value “on a cluster” is a hybrid's on the slab, corrected to the named method on a cluster that is cut from it, and so isn't independent of that hybrid's."}], "members": [{"member": "α-cristobalite SiO₂(101) with 4.9 single silanols per nm²", "note": "Its own record lists a doubt.", "r²SCAN+rVV10": 1.2, "HSE06-D3(BJ)": 1.21, "rev-vdW-DF2": 1.24, "RPBE": 1.27}, {"member": "β-Si₃N₄(0001) with 6.0 NH₂ and 6.0 NH per nm²", "r²SCAN+rVV10": 0.82, "HSE06-D3(BJ)": 0.93, "rev-vdW-DF2": 0.81, "RPBE": 1.1, "ωB97M-V on a cluster": 0.94}], "agreement": {"margin": 0.03, "all methods but RPBE and ωB97M-V on a cluster": {"on_each_member's_sign": {"agree": 2, "disagree": 0}, "on_each_pair's_order": {"agree": 1, "disagree": 0}}, "all methods": {"on_each_member's_sign": {"agree": 2, "disagree": 0}, "on_each_pair's_order": {"agree": 1, "disagree": 0}}, "HSE06-D3(BJ) against r²SCAN+rVV10": {"on_each_member's_sign": {"agree": 2, "disagree": 0}, "on_each_pair's_order": {"agree": 1, "disagree": 0}, "mean_difference": 0.06, "mean_absolute_difference_as_percent_of_the_mean_size": 5.9, "mean_absolute_difference_in_changes_between_members_as_percent_of_their_mean_size": 26.3}, "rev-vdW-DF2 against r²SCAN+rVV10": {"on_each_member's_sign": {"agree": 2, "disagree": 0}, "on_each_pair's_order": {"agree": 1, "disagree": 0}, "mean_difference": 0.015, "mean_absolute_difference_as_percent_of_the_mean_size": 2.5, "mean_absolute_difference_in_changes_between_members_as_percent_of_their_mean_size": 13.2}, "RPBE against r²SCAN+rVV10": {"on_each_member's_sign": {"agree": 2, "disagree": 0}, "on_each_pair's_order": {"agree": 1, "disagree": 0}, "mean_difference": 0.175, "mean_absolute_difference_as_percent_of_the_mean_size": 17.3, "mean_absolute_difference_in_changes_between_members_as_percent_of_their_mean_size": 55.3}}}, {"quantity": "the saddle's energy from the gas, in eV", "methods_and_checks": [{"for": ["α-cristobalite SiO₂(101) with 4.9 single silanols per nm²"], "about": "Plane-wave PAW DFT on slabs in VASP 6.6.1, with no zero-point terms. A learned potential proposed the structures, r²SCAN+rVV10 converged them, and any other method is a single point on those. This sort of step missed our check against measurements. Against 4 measured apparent activation energies, of silanes with silica's OH and of water with Al–CH₃, with zero-point terms added, r²SCAN+rVV10 was off by 0.27 eV on average (31% of their mean size), and too low in 2. On the same structures the error was 0.26 eV (30%) in HSE06-D3(BJ), 0.28 eV (33%) in rev-vdW-DF2, 0.48 eV (56%) in RPBE. Of 5 differences over 0.3 eV between those cases, r²SCAN+rVV10 had the right sign in 3, and was off by 0.45 eV (55%) on average. One reference was measured in supercritical CO₂, and one is our slope through two measured rates. No barrier of a metal precursor, or on a nitride, was checked. As a rough test of energies, one molecule's ligand exchanges in r²SCAN+rVV10 released this share of a whole cycle's measured heat, which includes the film's condensation: 72% for Al₂O₃. These checks, and any counts of repeated searches, are from calculations in our DFT code, another code. On our DFT code's structures for 81 cases, VASP's barriers and energies differed from that code's by a mean 0.016 eV in r²SCAN+rVV10 (1.4% of their mean size), by 0.009 eV or less in HSE06-D3(BJ) and RPBE (under 1%), and by 0.031 eV in rev-vdW-DF2 (3%). In the 38 quickest of 64 cases that were repeated whole, r²SCAN+rVV10's values differed by a median 0.013 eV (1%). But three of those searches ended with another path or site, and had values up to fourfold, or 1.5 eV, apart. RPBE has no dispersion term, so can put a state that dispersion binds, as it does a large adsorbed molecule, far too high. The methods' agreement is therefore also counted without it."}, {"for": ["β-Si₃N₄(0001) with 6.0 NH₂ and 6.0 NH per nm²"], "about": "Plane-wave PAW DFT on slabs in VASP 6.6.1, with no zero-point terms. A learned potential proposed the structures, r²SCAN+rVV10 converged them, and any other method is a single point on those. This sort of step missed our check against measurements. Against 4 measured apparent activation energies, of silanes with silica's OH and of water with Al–CH₃, with zero-point terms added, r²SCAN+rVV10 was off by 0.27 eV on average (31% of their mean size), and too low in 2. On the same structures the error was 0.26 eV (30%) in HSE06-D3(BJ), 0.28 eV (33%) in rev-vdW-DF2, 0.48 eV (56%) in RPBE. Of 5 differences over 0.3 eV between those cases, r²SCAN+rVV10 had the right sign in 3, and was off by 0.45 eV (55%) on average. One reference was measured in supercritical CO₂, and one is our slope through two measured rates. No barrier of a metal precursor, or on a nitride, was checked. As a rough test of energies, one molecule's ligand exchanges in r²SCAN+rVV10 released this share of a whole cycle's measured heat, which includes the film's condensation: 72% for Al₂O₃. These checks, and any counts of repeated searches, are from calculations in our DFT code, another code. On our DFT code's structures for 81 cases, VASP's barriers and energies differed from that code's by a mean 0.016 eV in r²SCAN+rVV10 (1.4% of their mean size), by 0.009 eV or less in HSE06-D3(BJ) and RPBE (under 1%), and by 0.031 eV in rev-vdW-DF2 (3%). In the 38 quickest of 64 cases that were repeated whole, r²SCAN+rVV10's values differed by a median 0.013 eV (1%). But three of those searches ended with another path or site, and had values up to fourfold, or 1.5 eV, apart. RPBE has no dispersion term, so can put a state that dispersion binds, as it does a large adsorbed molecule, far too high. The methods' agreement is therefore also counted without it. A value “on a cluster” is a hybrid's on the slab, corrected to the named method on a cluster that is cut from it, and so isn't independent of that hybrid's."}], "members": [{"member": "α-cristobalite SiO₂(101) with 4.9 single silanols per nm²", "note": "Its own record lists a doubt.", "r²SCAN+rVV10": 0.26, "HSE06-D3(BJ)": 0.33, "rev-vdW-DF2": 0.35, "RPBE": 0.93}, {"member": "β-Si₃N₄(0001) with 6.0 NH₂ and 6.0 NH per nm²", "r²SCAN+rVV10": 0.28, "HSE06-D3(BJ)": 0.43, "rev-vdW-DF2": 0.34, "RPBE": 1.1, "ωB97M-V on a cluster": 0.44}], "agreement": {"margin": 0.03, "all methods but RPBE and ωB97M-V on a cluster": {"on_each_member's_sign": {"agree": 2, "disagree": 0}, "on_each_pair's_order": {"agree": 0, "disagree": 0, "too_close_to_tell": 1}}, "all methods": {"on_each_member's_sign": {"agree": 2, "disagree": 0}, "on_each_pair's_order": {"agree": 0, "disagree": 0, "too_close_to_tell": 1}}, "HSE06-D3(BJ) against r²SCAN+rVV10": {"on_each_member's_sign": {"agree": 2, "disagree": 0}, "on_each_pair's_order": {"agree": 0, "disagree": 0, "too_close_to_tell": 1}, "mean_difference": 0.11, "mean_absolute_difference_as_percent_of_the_mean_size": 40.7, "mean_absolute_difference_in_changes_between_members_as_percent_of_their_mean_size": null}, "rev-vdW-DF2 against r²SCAN+rVV10": {"on_each_member's_sign": {"agree": 2, "disagree": 0}, "on_each_pair's_order": {"agree": 0, "disagree": 0, "too_close_to_tell": 1}, "mean_difference": 0.075, "mean_absolute_difference_as_percent_of_the_mean_size": 27.8, "mean_absolute_difference_in_changes_between_members_as_percent_of_their_mean_size": null}, "RPBE against r²SCAN+rVV10": {"on_each_member's_sign": {"agree": 2, "disagree": 0}, "on_each_pair's_order": {"agree": 0, "disagree": 0, "too_close_to_tell": 1}, "mean_difference": 0.745, "mean_absolute_difference_as_percent_of_the_mean_size": 275.9, "mean_absolute_difference_in_changes_between_members_as_percent_of_their_mean_size": null}}}, {"quantity": "the adsorption energy, in eV", "methods_and_checks": [{"for": ["α-cristobalite SiO₂(101) with 4.9 single silanols per nm²"], "about": "Plane-wave PAW DFT on slabs in VASP 6.6.1, with no zero-point terms. A learned potential proposed the structures, r²SCAN+rVV10 converged them, and any other method is a single point on those. This sort of step missed our check against measurements. Against 4 measured apparent activation energies, of silanes with silica's OH and of water with Al–CH₃, with zero-point terms added, r²SCAN+rVV10 was off by 0.27 eV on average (31% of their mean size), and too low in 2. On the same structures the error was 0.26 eV (30%) in HSE06-D3(BJ), 0.28 eV (33%) in rev-vdW-DF2, 0.48 eV (56%) in RPBE. Of 5 differences over 0.3 eV between those cases, r²SCAN+rVV10 had the right sign in 3, and was off by 0.45 eV (55%) on average. One reference was measured in supercritical CO₂, and one is our slope through two measured rates. No barrier of a metal precursor, or on a nitride, was checked. As a rough test of energies, one molecule's ligand exchanges in r²SCAN+rVV10 released this share of a whole cycle's measured heat, which includes the film's condensation: 72% for Al₂O₃. These checks, and any counts of repeated searches, are from calculations in our DFT code, another code. On our DFT code's structures for 81 cases, VASP's barriers and energies differed from that code's by a mean 0.016 eV in r²SCAN+rVV10 (1.4% of their mean size), by 0.009 eV or less in HSE06-D3(BJ) and RPBE (under 1%), and by 0.031 eV in rev-vdW-DF2 (3%). In the 38 quickest of 64 cases that were repeated whole, r²SCAN+rVV10's values differed by a median 0.013 eV (1%). But three of those searches ended with another path or site, and had values up to fourfold, or 1.5 eV, apart. RPBE has no dispersion term, so can put a state that dispersion binds, as it does a large adsorbed molecule, far too high. The methods' agreement is therefore also counted without it."}, {"for": ["β-Si₃N₄(0001) with 6.0 NH₂ and 6.0 NH per nm²"], "about": "Plane-wave PAW DFT on slabs in VASP 6.6.1, with no zero-point terms. A learned potential proposed the structures, r²SCAN+rVV10 converged them, and any other method is a single point on those. This sort of step missed our check against measurements. Against 4 measured apparent activation energies, of silanes with silica's OH and of water with Al–CH₃, with zero-point terms added, r²SCAN+rVV10 was off by 0.27 eV on average (31% of their mean size), and too low in 2. On the same structures the error was 0.26 eV (30%) in HSE06-D3(BJ), 0.28 eV (33%) in rev-vdW-DF2, 0.48 eV (56%) in RPBE. Of 5 differences over 0.3 eV between those cases, r²SCAN+rVV10 had the right sign in 3, and was off by 0.45 eV (55%) on average. One reference was measured in supercritical CO₂, and one is our slope through two measured rates. No barrier of a metal precursor, or on a nitride, was checked. As a rough test of energies, one molecule's ligand exchanges in r²SCAN+rVV10 released this share of a whole cycle's measured heat, which includes the film's condensation: 72% for Al₂O₃. These checks, and any counts of repeated searches, are from calculations in our DFT code, another code. On our DFT code's structures for 81 cases, VASP's barriers and energies differed from that code's by a mean 0.016 eV in r²SCAN+rVV10 (1.4% of their mean size), by 0.009 eV or less in HSE06-D3(BJ) and RPBE (under 1%), and by 0.031 eV in rev-vdW-DF2 (3%). In the 38 quickest of 64 cases that were repeated whole, r²SCAN+rVV10's values differed by a median 0.013 eV (1%). But three of those searches ended with another path or site, and had values up to fourfold, or 1.5 eV, apart. RPBE has no dispersion term, so can put a state that dispersion binds, as it does a large adsorbed molecule, far too high. The methods' agreement is therefore also counted without it. A value “on a cluster” is a hybrid's on the slab, corrected to the named method on a cluster that is cut from it, and so isn't independent of that hybrid's."}], "members": [{"member": "α-cristobalite SiO₂(101) with 4.9 single silanols per nm²", "note": "Its own record lists a doubt.", "r²SCAN+rVV10": -0.94, "HSE06-D3(BJ)": -0.88, "rev-vdW-DF2": -0.89, "RPBE": -0.34}, {"member": "β-Si₃N₄(0001) with 6.0 NH₂ and 6.0 NH per nm²", "r²SCAN+rVV10": -0.54, "HSE06-D3(BJ)": -0.5, "rev-vdW-DF2": -0.47, "RPBE": 0.05, "ωB97M-V on a cluster": -0.49}], "agreement": {"margin": 0.03, "all methods but RPBE and ωB97M-V on a cluster": {"on_each_member's_sign": {"agree": 2, "disagree": 0}, "on_each_pair's_order": {"agree": 1, "disagree": 0}}, "all methods": {"on_each_member's_sign": {"agree": 1, "disagree": 1}, "on_each_pair's_order": {"agree": 1, "disagree": 0}}, "HSE06-D3(BJ) against r²SCAN+rVV10": {"on_each_member's_sign": {"agree": 2, "disagree": 0}, "on_each_pair's_order": {"agree": 1, "disagree": 0}, "mean_difference": 0.05, "mean_absolute_difference_as_percent_of_the_mean_size": 6.8, "mean_absolute_difference_in_changes_between_members_as_percent_of_their_mean_size": 5.0}, "rev-vdW-DF2 against r²SCAN+rVV10": {"on_each_member's_sign": {"agree": 2, "disagree": 0}, "on_each_pair's_order": {"agree": 1, "disagree": 0}, "mean_difference": 0.06, "mean_absolute_difference_as_percent_of_the_mean_size": 8.1, "mean_absolute_difference_in_changes_between_members_as_percent_of_their_mean_size": 5.0}, "RPBE against r²SCAN+rVV10": {"on_each_member's_sign": {"agree": 1, "disagree": 1}, "on_each_pair's_order": {"agree": 1, "disagree": 0}, "mean_difference": 0.595, "mean_absolute_difference_as_percent_of_the_mean_size": 80.4, "mean_absolute_difference_in_changes_between_members_as_percent_of_their_mean_size": 2.5}}}, {"quantity": "the reaction energy, in eV", "methods_and_checks": [{"for": ["α-cristobalite SiO₂(101) with 4.9 single silanols per nm²"], "about": "Plane-wave PAW DFT on slabs in VASP 6.6.1, with no zero-point terms. A learned potential proposed the structures, r²SCAN+rVV10 converged them, and any other method is a single point on those. This sort of step missed our check against measurements. Against 4 measured apparent activation energies, of silanes with silica's OH and of water with Al–CH₃, with zero-point terms added, r²SCAN+rVV10 was off by 0.27 eV on average (31% of their mean size), and too low in 2. On the same structures the error was 0.26 eV (30%) in HSE06-D3(BJ), 0.28 eV (33%) in rev-vdW-DF2, 0.48 eV (56%) in RPBE. Of 5 differences over 0.3 eV between those cases, r²SCAN+rVV10 had the right sign in 3, and was off by 0.45 eV (55%) on average. One reference was measured in supercritical CO₂, and one is our slope through two measured rates. No barrier of a metal precursor, or on a nitride, was checked. As a rough test of energies, one molecule's ligand exchanges in r²SCAN+rVV10 released this share of a whole cycle's measured heat, which includes the film's condensation: 72% for Al₂O₃. These checks, and any counts of repeated searches, are from calculations in our DFT code, another code. On our DFT code's structures for 81 cases, VASP's barriers and energies differed from that code's by a mean 0.016 eV in r²SCAN+rVV10 (1.4% of their mean size), by 0.009 eV or less in HSE06-D3(BJ) and RPBE (under 1%), and by 0.031 eV in rev-vdW-DF2 (3%). In the 38 quickest of 64 cases that were repeated whole, r²SCAN+rVV10's values differed by a median 0.013 eV (1%). But three of those searches ended with another path or site, and had values up to fourfold, or 1.5 eV, apart. RPBE has no dispersion term, so can put a state that dispersion binds, as it does a large adsorbed molecule, far too high. The methods' agreement is therefore also counted without it."}, {"for": ["β-Si₃N₄(0001) with 6.0 NH₂ and 6.0 NH per nm²"], "about": "Plane-wave PAW DFT on slabs in VASP 6.6.1, with no zero-point terms. A learned potential proposed the structures, r²SCAN+rVV10 converged them, and any other method is a single point on those. This sort of step missed our check against measurements. Against 4 measured apparent activation energies, of silanes with silica's OH and of water with Al–CH₃, with zero-point terms added, r²SCAN+rVV10 was off by 0.27 eV on average (31% of their mean size), and too low in 2. On the same structures the error was 0.26 eV (30%) in HSE06-D3(BJ), 0.28 eV (33%) in rev-vdW-DF2, 0.48 eV (56%) in RPBE. Of 5 differences over 0.3 eV between those cases, r²SCAN+rVV10 had the right sign in 3, and was off by 0.45 eV (55%) on average. One reference was measured in supercritical CO₂, and one is our slope through two measured rates. No barrier of a metal precursor, or on a nitride, was checked. As a rough test of energies, one molecule's ligand exchanges in r²SCAN+rVV10 released this share of a whole cycle's measured heat, which includes the film's condensation: 72% for Al₂O₃. These checks, and any counts of repeated searches, are from calculations in our DFT code, another code. On our DFT code's structures for 81 cases, VASP's barriers and energies differed from that code's by a mean 0.016 eV in r²SCAN+rVV10 (1.4% of their mean size), by 0.009 eV or less in HSE06-D3(BJ) and RPBE (under 1%), and by 0.031 eV in rev-vdW-DF2 (3%). In the 38 quickest of 64 cases that were repeated whole, r²SCAN+rVV10's values differed by a median 0.013 eV (1%). But three of those searches ended with another path or site, and had values up to fourfold, or 1.5 eV, apart. RPBE has no dispersion term, so can put a state that dispersion binds, as it does a large adsorbed molecule, far too high. The methods' agreement is therefore also counted without it. A value “on a cluster” is a hybrid's on the slab, corrected to the named method on a cluster that is cut from it, and so isn't independent of that hybrid's."}], "members": [{"member": "α-cristobalite SiO₂(101) with 4.9 single silanols per nm²", "note": "Its own record lists a doubt.", "r²SCAN+rVV10": -0.45, "HSE06-D3(BJ)": -0.42, "rev-vdW-DF2": -0.43, "RPBE": -0.54}, {"member": "β-Si₃N₄(0001) with 6.0 NH₂ and 6.0 NH per nm²", "r²SCAN+rVV10": -0.5, "HSE06-D3(BJ)": -0.45, "rev-vdW-DF2": -0.48, "RPBE": -0.57}], "agreement": {"margin": 0.03, "all methods but RPBE": {"on_each_member's_sign": {"agree": 2, "disagree": 0}, "on_each_pair's_order": {"agree": 0, "disagree": 0, "too_close_to_tell": 1}}, "all methods": {"on_each_member's_sign": {"agree": 2, "disagree": 0}, "on_each_pair's_order": {"agree": 0, "disagree": 0, "too_close_to_tell": 1}}, "HSE06-D3(BJ) against r²SCAN+rVV10": {"on_each_member's_sign": {"agree": 2, "disagree": 0}, "on_each_pair's_order": {"agree": 0, "disagree": 0, "too_close_to_tell": 1}, "mean_difference": 0.04, "mean_absolute_difference_as_percent_of_the_mean_size": 8.4, "mean_absolute_difference_in_changes_between_members_as_percent_of_their_mean_size": 40.0}, "rev-vdW-DF2 against r²SCAN+rVV10": {"on_each_member's_sign": {"agree": 2, "disagree": 0}, "on_each_pair's_order": {"agree": 1, "disagree": 0}, "mean_difference": 0.02, "mean_absolute_difference_as_percent_of_the_mean_size": 4.2, "mean_absolute_difference_in_changes_between_members_as_percent_of_their_mean_size": 0.0}, "RPBE against r²SCAN+rVV10": {"on_each_member's_sign": {"agree": 2, "disagree": 0}, "on_each_pair's_order": {"agree": 0, "disagree": 0, "too_close_to_tell": 1}, "mean_difference": -0.08, "mean_absolute_difference_as_percent_of_the_mean_size": 16.8, "mean_absolute_difference_in_changes_between_members_as_percent_of_their_mean_size": 40.0}}}]}